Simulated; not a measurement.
{"formula": "C16H12CoN6S2", "space_group": "C2/c", "property": "surface energy and band edges", "of": {"face": "(2 0 1)", "termination": "H, with S (out of C2HNS) at 0.25 Å, H (out of C2HNS) at 0.55 Å, C (out of CH) at 1.01 Å, C2H at 1.31 Å, H (out of CHN) at 1.78 Å, half a plane of H2N2 at 1.89 Å, CN (out of CHN) at 2.01 Å, C at 2.62 Å, H (out of CH) at 2.71 Å, C at 2.91 Å, H at 3.01 Å, C2NS (out of C2HNS) at 3.22 Å, Co at 3.39 Å, C2HN (out of C2HNS) at 3.58 Å and C at 3.88 Å beneath it as cut"}, "method": {"name": "r²SCAN+rVV10 on a slab, with HSE06 for the band edges that are marked so", "program": "dft", "known_error": "Magnets with a gap are untested, and on ten faces of other crystals ionisation energies were on average 0.8 eV too low in r²SCAN and 0.4 eV off in HSE06, and up to 1.7 and 1.1 too low."}, "notes": ["The slab was started in the crystal's magnetic order, and no other was tried at the face.", "The band edges are the crystal's own, and leave out the face's states in the gap.", "Layers, chains or molecules can stay where the learned potential left them, with forces under the limit, so the outer atoms' moves are unsure.", "The moments are sizes, for each element's outermost atoms, however deep those lie. Each is within a sphere whose radius is about 0.4 of its atom's shortest bond, so a change in that bond at the face changes the value by that alone.", "The cut isn't flat, but goes round some atoms.", "The cut breaks 1.5 Co–N (2.22 Å) bonds per nm², for the two new faces together.", "The slab's atoms weren't shaken in DFT, so any distortion that orders the orbitals at the face may have been missed. In our tests with a U on six faces whose ions have a choice of orbitals, shaking lowered two surface energies, by 12 and 23%.", "The slab is bare and stoichiometric. A learned potential (PET-OMat) chose its cut and starting positions, from which r²SCAN+rVV10 relaxed it, with its middle held. A reconstruction may have been missed.", "The remaining notes are on the crystal's structure and ground state.", "Without a U, the gap in r²SCAN+rVV10 of a compound with moments on an open d shell can be several times too narrow.", "r²SCAN+rVV10 can choose the wrong magnetic order, or give one to a crystal that really has none."], "caution": "Some of these results are doubtful; see the notes after them.", "values": {"surface_energy_J_per_m2": 0.23, "ionisation_energy_eV": 5.01, "electron_affinity_eV": 3.78, "ionisation_energy_hse06_eV": 5.91, "electron_affinity_hse06_eV": 2.58, "gap_at_face_eV": 0.91, "filled_surface_states_above_valence_top_eV": 0.32, "tensile_surface_stress_averaged_over_directions_N_per_m": 0.1, "outer_atoms_move_out_from_slab_middle_A": {"H": -0.06}, "moment_within_spheres_of_topmost_atoms_μB": {"Co": 2.43}, "their_moment_within_spheres_in_the_crystal_μB": {"Co": 2.53}}, "structure": {"cell": {"a": 21.742, "b": 7.47, "c": 11.004, "beta": 113.24}, "sites": [["Co", "4a", 0, 0, 0], ["C", "8f", 0.0662, 0.2974, 0.2216], ["C", "8f", 0.106, 0.0903, 0.8684], ["C", "8f", 0.1379, 0.1765, 0.6864], ["C", "8f", 0.1558, 0.1179, 0.8178], ["C", "8f", 0.188, 0.1931, 0.6387], ["C", "8f", 0.2232, 0.0871, 0.8998], ["C", "8f", 0.2276, 0.3877, 0.1484], ["C", "8f", 0.2456, 0.3368, 0.2795], ["N", "8f", 0.0468, 0.1869, 0.1391], ["N", "8f", 0.0656, 0.064, 0.9101], ["N", "8f", 0.071, 0.2163, 0.605], ["H", "8f", 0.0482, 0.2867, 0.655], ["H", "8f", 0.0684, 0.2902, 0.5249], ["H", "8f", 0.1743, 0.2381, 0.5376], ["H", "8f", 0.1755, 0.4086, 0.0849], ["H", "8f", 0.207, 0.319, 0.3176], ["H", "8f", 0.2359, 0.0459, 1.0012], ["S", "8f", 0.0934, 0.4491, 0.3362]], "relaxed_in": "r²SCAN+rVV10", "starting_structure": "a measured one from the Crystallography Open Database", "slab": {"atoms": 222, "thickness_A": 18.1, "surface_cell": {"a": 7.47, "b": 18.65, "gamma": 78.4}}}, "ground_state": {"method": "r²SCAN+rVV10", "program": "dft", "energy_above_hull_meV_per_atom": 237, "magnetic_order": "ferromagnetic", "kind_of_order_is_decided_in_this_method": false}, "notes_on_the_results": {"notes": ["Relaxing moves S atoms by up to 2.7 Å, so the values are of a face that has rearranged, and may no longer end as it was cut.", "The remaining notes are on the crystal's structure and ground state.", "The magnetic order is undecided, since the lowest states are too close to rank with confidence."]}, "run_times": {"this_property": ["The learned potential PET-OMat, first guess at the structure, which DFT may not use (74 atoms): 49 s on 4 vCPUs (AMD EPYC).", "The learned potential PET-OMat, screening and relaxations of candidate slabs, 6 runs: from 10 s (at most 96 atoms) to 20 min (at most 200 atoms, 6 faces) on 16 vCPUs (AMD EPYC), summing to 46 min.", "r²SCAN+rVV10 relaxation in a fixed cell, 6 runs (spin-polarised, cell with vacuum): from 3.1 min (148 atoms, 6 k-points, 9 steps) to 15 min (222 atoms, 9 k-points, 13 steps) on 16 vCPUs, summing to 53 min.", "r²SCAN+rVV10 single point, 12 runs (spin-polarised): from 48 s (74 atoms, 18 k-points) to 9.6 min (148 atoms, 8 k-points, cell with vacuum) on 16 vCPUs, summing to 43 min.", "r²SCAN+rVV10 single point with band energies, 4 runs (spin-polarised): from 50 s (74 atoms, 9 k-points, bands at 1 k-point) to 20 min (222 atoms, 8 k-points, bands at 9 k-points, cell with vacuum) on 16 vCPUs (Intel Xeon), summing to 35 min.", "HSE06 single point with band energies (74 atoms, 9 k-points, bands at 3 k-points, spin-polarised): 1.7 min on 32 vCPUs (Intel Xeon).", "HSE06 single point, 3 runs (148 atoms, spin-polarised, cell with vacuum): from 18 min (3 k-points) to 26 min (4 k-points) on 16 vCPUs (Intel Xeon), summing to 68 min.", "Together these used 66 vCPU-hours.", "These runs were for 3 cuts of its faces together."]}}